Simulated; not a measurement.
{"formula": "Fr2CrF5", "space_group": "P4/mmm", "property": "relaxed structure and formation energy", "method": {"name": "r²SCAN+U (U = 1 eV on Cr)", "program": "dft", "known_error": "On oxides and halides with a U in our tests, it missed measured formation enthalpies by 0.03 eV per atom and volumes by 1% on average."}, "notes": ["DFT took every step of the relaxation. No distortion of lower symmetry was looked for, except any that an order of spins or orbitals brings, so the crystal may be unstable against one.", "The values with spin–orbit coupling rest on a further run, with no atom moved and the spins started along c. All the others leave it out.", "The hull is built from a list of measured and predicted phases of these elements, in the same method. Most of those were relaxed by a learned potential and then loosely by DFT, which in a few left the potential's cell as it was.", "The energies of the metals with a U, and of O₂, F₂ and Cl₂, each have a shift that is fitted to measured formation enthalpies.", "In our tests on fluorides of Cr and Co, the method favoured the metal's higher valence by about 0.2 eV per metal atom, which bears on the energy above the hull.", "A label such as F1 counts that element's sites, in the structure's order.", "The formation energy is relative to bcc Fr (a calculated form, as the solid has never been made), Cr's fitted energy and F₂'s fitted energy.", "Our list of phases has no other structure of this formula, so none was compared.", "Nearly all the compounds of Fr from which the hull is built are copies of like elements' compounds, so a missing competing phase is likelier than usual.", "Francium has no stable isotope, so this crystal is radioactive.", "Its gap is called direct or indirect in the zone of the magnetic cell, which is twice as large as the crystal's primitive cell and folds its bands.", "In our tests on five chlorides and bromides, the gap in r²SCAN with a U was up to 1.5 eV too narrow. We have tested no fluoride, whose gap may be several eV too narrow.", "r²SCAN+U can choose the wrong magnetic order, or give one to a crystal that really has none."], "structure": {"cell": {"a": 6.78, "c": 3.983}, "sites": [["Fr", "2e", 0, 0.5, 0.5], ["Cr", "1a", 0, 0, 0], ["F", "1b", 0, 0, 0.5], ["F", "4j", 0.1984, 0.1984, 0]], "relaxed_in": "r²SCAN+U (U = 1 eV on Cr)", "before_relaxation": {"source": "a guess, made by putting other elements into another crystal's structure, with its cell estimated from like compounds, by learned potentials and a fit to DFT's volumes", "space_group": "P4/mmm", "cell": {"a": 6.767, "c": 3.987}, "sites": [["Fr", "2e", 0, 0.5, 0.5], ["Cr", "1a", 0, 0, 0], ["F", "1b", 0, 0, 0.5], ["F", "4j", 0.2026, 0.2026, 0]]}}, "values": {"formation_energy_eV_per_atom": -3.071, "energy_above_hull_meV_per_atom": 0, "band_gap_eV": 3.12, "gap_is_direct": false, "least_direct_gap_eV": 3.17, "density_g_per_cm3": 5.38, "volume_Å3_per_atom": 22.89, "magnetic_order": "antiferromagnetic", "kind_of_order_is_decided_in_this_method": true, "net_moment_μB_per_formula_unit": 0.0, "formation_energy_with_spin_orbit_eV_per_atom": -3.07, "band_gap_with_spin_orbit_eV": 3.11, "dimensions_of_bonding": 3, "is_polar": false, "nearest_neighbours_Å": {"Cr–F": 1.9, "Fr–F": 3.16}, "neighbours": {"Fr": "10 F (8 at 3.16 and 2 at 3.39 Å)", "Cr": "6 F (4 at 1.90 and 2 at 1.99 Å) [CrF₆ octahedron]", "F1": "2 Cr at 1.99 Å (180° apart) and 4 Fr at 3.39 Å", "F2": "1 Cr at 1.90 Å and 4 Fr at 3.16 Å"}, "shortest_distances_of_other_pairs_Å": {"Fr–Cr": 3.93, "Fr–Fr": 3.98, "Cr–Cr": 3.98}, "lowest_mixture_of_other_formulas": [{"formula": "Fr3CrF6", "space_group": "P2_1/c", "share_of_atoms": 0.625, "formation_energy_eV_per_atom": -3.045, "structure_is_by_analogy": true}, {"formula": "FrCrF4", "space_group": "P-62m", "share_of_atoms": 0.375, "formation_energy_eV_per_atom": -3.089, "structure_is_by_analogy": true}], "energy_above_that_mixture_meV_per_atom": -9}, "notes_on_the_results": {"notes": ["Through its 6 F, Cr shares corners with 2 Cr (Cr–F–Cr 180°). That count leaves out Fr.", "The relaxed crystal is itself among the listed phases, one built by analogy with a form of Cs₂MnF₅.", "Occupations of the d shells' natural orbitals, out of 1 for each spin, with U = 1 eV on Cr: Cr, majority 0.98 × 3, 0.26, 0.21 and minority 0.21, 0.17, 0.10, 0.09 × 2."]}, "run_times": {"relaxation_and_ground_state": ["r²SCAN+U single point, 11 runs: from 8 s (8 atoms, 45 k-points, light settings) to 67 s (16 atoms, 96 k-points, spin-polarised) on 4 vCPUs, summing to 4.3 min.", "r²SCAN+U relaxation (8 atoms, 48 k-points, spin-polarised, 6 steps): 54 s on 4 vCPUs (AMD EPYC).", "r²SCAN+U single point with band energies, 2 runs (16 atoms, 96 k-points, spin-polarised): 29 s (bands at 38 k-points) and 39 s (bands at 6 k-points) on 16 vCPUs (AMD EPYC).", "r²SCAN+U single point with band energies (16 atoms, 3×3×3 k-mesh, bands at 10 k-points, spin-polarised): 32 s on 4 vCPUs (AMD EPYC).", "r²SCAN+U+SOC single point with band energies (16 atoms, 3×3×3 k-mesh, bands at 10 k-points): 98 s on 16 vCPUs (AMD EPYC).", "Together these used 67 vCPU-minutes."]}}